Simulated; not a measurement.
{"material": "amorphous La₉₅Zr₅ oxide", "nominal_atomic_percent": {"La": 37.62, "O": 60.4, "Zr": 1.98}, "how_its_cells_were_made": "The learned potential PET-MAD-S 1.6 cooled 6 melts of about 101 atoms (starting temperature 3600 to 3900 K) at 80 to 760 K/ps, with its pressure corrected to DFT's, to 45% of their starting temperature, and then to 300 K in a few ps. VASP, in r²SCAN+rVV10 without spin, then relaxed each glass's atoms and volume at 0 K. Springs kept the hot anions from pairing. So fast a quench leaves more disorder than a real glass has, and the composition may really crystallise or unmix.", "cell": "Number 4 of 6. One cell's values scatter about the glass's.", "atoms_in_the_cell": {"La": 38, "O": 61, "Zr": 2}, "structure": {"method": "A learned potential's quench, last relaxed in r²SCAN+rVV10 by our DFT code.", "cubic_cell_side_angstrom": 11.978, "positions_angstrom": {"La": [[2.82, 10.99, 9.74], [6.22, 0.21, 7.69], [7.76, 2.29, 4.98], [2.16, 5.21, 9.49], [11.21, 7.84, 8.31], [11.77, 9.16, 1.37], [7.11, 5.94, 3.05], [11.1, 6.92, 4.52], [0.21, 1.3, 4.66], [9.58, 9.99, 10.95], [6.03, 11.97, 2.56], [10.56, 4.17, 8.72], [6.05, 3.15, 9.32], [1.69, 9.88, 6.27], [2.47, 1.95, 8.34], [3.75, 0.89, 5.3], [1.54, 5.29, 2.17], [8.02, 6.18, 6.47], [10.21, 3.72, 2.76], [7.78, 6.67, 10.95], [4.62, 8.91, 1.37], [6.14, 10.99, 10.9], [7.71, 3.22, 0.52], [3.9, 1.78, 11.8], [6.12, 9.58, 5.19], [2.05, 8.12, 11.04], [2.4, 11.56, 2.23], [3.73, 7.13, 4.35], [4.53, 5.54, 0.13], [8.23, 8.86, 2.28], [9.8, 10.19, 5.32], [4.41, 8.06, 8.23], [1.26, 4.73, 5.97], [9.79, 0.39, 8.2], [4.79, 4.37, 6.3], [10.99, 5.98, 11.89], [11.75, 1.72, 11.86], [9.51, 0.19, 2.19]], "O": [[6.28, 7.15, 0.71], [7.42, 8.92, 10.3], [7.94, 11.52, 9.43], [7.83, 10.72, 3.71], [9.9, 1.65, 4.09], [3.26, 3.75, 1.24], [9.91, 9.84, 8.58], [9.41, 8.06, 0.35], [3.88, 6.69, 10.08], [7.47, 1.76, 2.58], [4.66, 2.19, 7.39], [6.23, 1.85, 11.38], [5.87, 4.29, 1.94], [2.65, 11.72, 7.43], [10.82, 11.36, 0.32], [1.85, 11.54, 4.53], [3.73, 3.45, 9.97], [11.84, 5.92, 9.59], [3.89, 1.44, 2.79], [1.7, 6.02, 11.8], [7.94, 10.52, 6.7], [3.55, 6.94, 1.96], [8.8, 7.73, 4.54], [5.81, 6.03, 5.05], [0.06, 4.31, 4.01], [11.72, 8.6, 10.94], [5.4, 2.81, 4.63], [6.7, 4.64, 7.62], [8.86, 7.34, 8.47], [10.88, 5.79, 6.7], [3.08, 5.74, 7.24], [8.08, 1.72, 7.32], [6.11, 8.26, 3.22], [11.17, 11.85, 6.26], [6.63, 8.0, 7.08], [5.72, 10.05, 8.42], [10.42, 9.91, 3.03], [4.32, 10.37, 3.25], [11.83, 4.03, 0.95], [1.9, 0.96, 10.84], [0.38, 0.91, 2.34], [11.52, 8.72, 6.06], [5.85, 0.02, 5.36], [8.46, 4.49, 4.51], [4.51, 11.59, 0.69], [3.82, 8.85, 6.0], [11.68, 6.93, 2.13], [4.55, 0.49, 9.67], [3.27, 4.65, 4.09], [9.73, 2.12, 0.95], [0.9, 3.69, 8.18], [1.48, 6.85, 4.61], [6.41, 4.73, 10.94], [2.06, 2.45, 5.91], [10.82, 1.92, 9.61], [8.8, 5.21, 1.53], [1.98, 8.89, 8.58], [7.63, 10.74, 0.89], [9.38, 4.8, 10.58], [2.08, 9.54, 1.03], [4.13, 9.43, 10.77]], "Zr": [[7.78, 9.22, 8.31], [4.38, 3.41, 2.96]]}}, "density": {"method": "The volume that VASP's r²SCAN+rVV10 gave after the learned potential's quench.", "known_error": "It was 4% from the measured density (root mean square) in 45 oxide glasses and dense films.", "g_per_cm3": 6.22}, "thermal_conductivity": {"method": "Calculated by the harmonic theory of Allen and Feldman, in r²SCAN+rVV10 without spin, by our plane-wave PAW DFT code. That relaxed the cell's atoms again at its volume, to 0.003 eV/Å, and found its force constants by perturbation theory, at 500 eV and Γ. They were interpolated to 4×4×4 wavevectors, with the long-ranged forces of the Born charges. A mode's diffusivity sums its couplings to the others by the heat flux, and we gave that sum's delta function a Gaussian's standard deviation of 0.76 meV, which is four spacings of the lower half of the modes. The modes have Bose–Einstein statistics, and the structure is frozen at every temperature. Anharmonicity, the long free paths of sound waves, any electrons' heat and a film's interfaces are left out.", "known_error": "It usually reads low, and it failed its check on films. For about 55 bulk oxide glasses at room temperature, it gave a median 0.8 of the measured value, and 0.65 to 1.1 for eight in ten. About a quarter of those were measured as diffusivities, which we multiplied by our own heat capacities. For 19 oxide and nitride films the median was 0.8 too, but that range was 0.5 to 1.6, and it predicted the changes between one laboratory's films no better than assuming none. In–Zn and In–Ga–Zn oxides read 0.45 to 0.75, and no oxide of Hf or Zr could be checked. Other temperatures are nearly unchecked, and the cold values can be much lower still, as Si₃N₄'s was at 100 K.", "cautions": ["Some of these results are doubtful; see the notes after them."], "at_300_k_w_per_m_k": 0.769, "along_x_y_and_z_at_300_k_w_per_m_k": [0.744, 0.763, 0.801], "by_temperature_w_per_m_k": {"100 K": 0.46, "150 K": 0.597, "200 K": 0.682, "250 K": 0.735, "300 K": 0.769, "400 K": 0.809, "500 K": 0.829, "600 K": 0.841}, "notes_on_the_results": {"cautions": ["In this cell, some interpolated modes away from Γ are imaginary, and are left out."]}}, "dielectric_response": {"method": "Perturbation theory in r²SCAN+rVV10 by our DFT code, on a shifted 2×2×2 mesh, with the ions' part from the harmonic modes at Γ. One soft mode can dominate that part in a cell.", "known_error": "These weren't themselves checked against measurements. In 356 oxide cells both constants were a median 2% above those of a method in VASP, whose static constant erred by about 25% against measured oxides. That one was 1.6 to 1.8 times too high for five of nine films with much La or Zr, and only 0.4 to 0.6 of the four highest measured constants, those of Nb₂O₅, SrTa₂O₆, LaLuO₃ and a bismuth borate.", "electronic_dielectric_constant": 4.37, "static_dielectric_constant": 30.0, "mean_born_charges_e": {"La": 4.06, "O": -2.67, "Zr": 4.5}}, "notes_on_the_results": {"remarks": ["4 of the 6 melts showed Bragg peaks at first, and ended amorphous only when cooled again, faster."]}, "run_times": ["r²SCAN+rVV10 relaxation, perturbation theory with a field and Allen–Feldman sums in our DFT code (101 atoms): 793 s on 16 vCPUs (AMD EPYC)."]}